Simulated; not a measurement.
{"formula": "NdMgSi2", "space_group": "I4_1/amd", "property": "Bader charges", "method": {"name": "r²SCAN, with Bader's analysis of the density", "program": "our DFT code", "known_error": "In our tests on ten compounds of lanthanides with 4f in the core, our DFT code's charge on the lanthanide was 0.03 to 0.08 e higher than VASP's, and no other element's differed by more."}, "notes": ["Sites are numbered by element in the order of the structure's list, and are given only where an element's atoms differ by 0.05 e or more.", "A Bader charge is not an oxidation state: in a salt it's usually smaller, and in an alloy it also counts how the atoms share the space.", "Our own script averages the atoms' charges, and gives any maximum of the density on a bond between two like atoms of a non-metal or metalloid to those atoms.", "Electrons between the atoms, as in an electride, count as an atom's unless the density has a maximum there.", "The remaining notes are on the crystal's structure and ground state.", "Nd is calculated as trivalent, with its 4f electrons held in the core, so their moment and levels are left out. Its PAW file is pslibrary's, regenerated with an added f projector that was set by agreement with VASP."], "values": {"mean_charges_e": {"Nd": 1.43, "Mg": 1.39, "Si": -1.41}, "charges_of_unlike_sites_e": {"Si1": -0.81, "Si2": -2.01}, "mean_basin_volumes_Å3": {"Nd": 21.1, "Mg": 8.0, "Si": 27.1}}, "structure": {"origin_choice": 2, "cell": {"a": 4.262, "c": 36.658}, "sites": [["Nd", "8e", 0, 0.25, 0.2975], ["Mg", "8e", 0, 0.25, 0.1249], ["Si", "8e", 0, 0.25, 0.7641], ["Si", "8e", 0, 0.25, 0.8271]], "relaxed_in": "r²SCAN", "starting_structure": "a calculated one from the Materials Project"}, "ground_state": {"method": "r²SCAN", "program": "our DFT code", "energy_above_hull_meV_per_atom": 0, "magnetic_order_without_4f_moments": "none"}, "run_times": {"this_property": ["Our DFT code, r²SCAN single point with Bader charges (16 atoms, 256 k-points): 48 s on 4 vCPUs (AMD EPYC)."]}}